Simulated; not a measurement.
{"formula": "PbS", "space_group": "Fm-3m", "property": "effective masses", "method": {"name": "r²SCAN+rVV10 without spin–orbit coupling or phonons, as the bare bands' conductivity masses, averaged over each edge's carriers at 300 K", "program": "The DFT code and BoltzTraP2 26.3.1", "known_error": "In our tests on two lead chalcogenides, of whose gaps spin–orbit coupling takes much, masses without it were about four times the measured ones or more."}, "notes": ["The distance to the next band is the least at one k-point, among the states within 0.1 eV of the edge.", "The remaining notes are on the crystal's structure and ground state.", "The ground state's two gaps alone don't show whether spin–orbit coupling has inverted the bands.", "Without spin–orbit coupling, the gap in r²SCAN+rVV10 of a compound of Pb, Bi or Po can be far wider than the real one, as it is in PbTe and Bi₂Te₃.", "With spin–orbit coupling a gap in r²SCAN+rVV10 is usually too narrow, unless the bands are inverted, so it needn't be nearer the real one than the gap without."], "caution": "Some of these results are doubtful; see the notes after them.", "structure": {"cell": {"a": 5.941}, "sites": [["Pb", "4a", 0, 0, 0], ["S", "4b", 0.5, 0.5, 0.5]], "relaxed_in": "r²SCAN+rVV10", "starting_structure": "a calculated one from the Materials Project"}, "values": {"electron_mass_mₑ": 0.19, "electron_density_of_states_mass_mₑ": 0.45, "effective_density_of_conduction_states_at_300_K_per_cm3": 7.5e+18, "conduction_bottom_at": "L", "distance_to_the_next_conduction_band_eV": 1.5, "hole_mass_mₑ": 0.16, "hole_density_of_states_mass_mₑ": 0.39, "effective_density_of_valence_states_at_300_K_per_cm3": 6e+18, "valence_top_at": "L", "distance_to_the_next_valence_band_eV": 1.82}, "measured": ["The measured electron mass is 0.105 ± 0.015 mₑ, the longitudinal mass, at 4 K (quoted by Egerton, thesis, 1968).", "The measured hole mass is 0.075 ± 0.01 mₑ, the transverse mass, at 4 K (quoted by Egerton, thesis, 1968).", "A mass that is measured cold, with few carriers, is for the band's edge, and in a polar crystal is raised by phonons, unless it has been corrected for that. A light band usually flattens away from its edge, so a mean over warm carriers is somewhat heavier.", "Measured: electron mass 0.16 m_e (halite).", "Measured: electron mass 0.1 m_e.", "Measured: electron mass 0.16 m_e (halite, density-of-states).", "Measured: hole mass 0.1 m_e (approximate).", "Measured: hole mass 0.1 m_e (halite, density-of-states)."], "ground_state": {"method": "r²SCAN+rVV10", "program": "dft", "energy_above_hull_meV_per_atom": 0, "magnetic_order": "none"}, "notes_on_the_results": {"notes": ["Spin–orbit coupling, which is left out, takes much of HSE06's gap, so the real masses may be far from these, and even several times lighter.", "Spin–orbit coupling may invert these bands, which would make these masses false.", "The remaining notes are on the crystal's structure and ground state.", "The crystal's relaxation began in space group Pnma with 8 atoms in the primitive cell, and ended within 0.03 Å of the higher symmetry of space group Fm-3m."]}, "run_times": {"this_property": ["r²SCAN+rVV10 single point with band energies, 6 runs (2 atoms, 432 k-points): from 5 s (bands at 111 k-points) to 8 s (bands at 73 k-points) on 4 vCPUs (AMD EPYC), summing to 38 s.", "BoltzTraP2, band interpolation and Boltzmann transport (2 atoms, 2 bands, 303 irreducible k-points): 20 s on 4 vCPUs (Intel Xeon).", "Together these used 3.9 vCPU-minutes."]}}